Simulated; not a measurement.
{"formula": "ReSi", "space_group": "P2_13", "property": "the formation energy and the cohesive energy", "method": {"name": "the RPA on formation and cohesion, starting from the crystal as relaxed in r²SCAN", "program": "VASP 6.6.1", "as_run": ["VASP calculated the energy by the RPA, with exact exchange, on r²SCAN's orbitals, for the structure that r²SCAN relaxed, and moved no atom."], "by_quantity": ["formation energy, cohesive energy: RPA"], "in_general": "Exact exchange plus correlation in the random-phase approximation (RPA), on r²SCAN's orbitals, for the relaxed crystal, its elements and most free atoms, without vibrations. It takes metals and magnets. In our tests it missed 41 measured formation enthalpies by 0.05 eV per atom on average, and r²SCAN by 0.07. Twelve light insulators' cohesive energies were 0.1 to 0.4 eV per atom below the measurements in Goldzak et al. (2022). VASP gives the exchange and correlation energies. In a second check, our DFT code repeats them for the crystal and most elements, but no free atom. Our own scripts combine and extrapolate runs with several cutoffs, k-meshes, boxes and frozen cores.", "caveats": ["The error is judged from the changes with the k-mesh and from tests against a second program. The cohesive energy's error also has an allowance for the free atoms, which is largest, and partly a guess, for an open d shell. Both errors leave out the RPA's own error.", "The RPA's orbitals, r²SCAN's and not PBEsol's, were chosen here partly because they matched measured energies and volumes slightly better, in tests that may have included this crystal."]}, "notes": ["VASP calculated the energy by the RPA, with exact exchange, on r²SCAN's orbitals, for the structure that r²SCAN relaxed, and moved no atom.", "The exact exchange has a correction for the frozen outer core of Si, from separate runs with and without those shells in the valence.", "The error is judged from the changes with the k-mesh and from tests against a second program. The cohesive energy's error also has an allowance for the free atoms, which is largest, and partly a guess, for an open d shell. Both errors leave out the RPA's own error. The calculations went as far as 64 k-points for ReSi, with reduced cutoffs on the finest mesh."], "values": {"formation_energy_by_the_RPA_in_eV_per_atom": -0.24, "cohesive_energy_by_the_RPA_in_eV_per_atom": 6.41}, "structure": {"cell": {"a": 4.768}, "sites": [["Re", "4a", 0.1157, 0.1157, 0.1157], ["Si", "4a", 0.4055, 0.4055, 0.4055]], "relaxed_in": "r²SCAN", "starting_structure": "a measured one from the Crystallography Open Database"}, "notes_on_the_results": {"notes": ["Formation energy by the RPA: −0.24 ± 0.03 eV per atom, from hcp Re (space group P6_3/mmc) and Si (space group Fd-3m), whose energies were found beforehand. Solid Re and Si are as r²SCAN+rVV10 relaxed them.", "r²SCAN itself gives a formation energy of −0.293 eV per atom.", "Cohesive energy by the RPA: 6.41 ± 0.07 eV per atom, from free atoms, without zero-point motion. For comparison, it gives 7.87 for hcp Re and 4.46 for Si, in eV per atom.", "r²SCAN itself gives a cohesive energy of 6.40 eV per atom. On the same structure as the RPA, exact exchange alone gives 1.6 eV per atom. All of these leave out spin–orbit coupling, which lowers a free atom of Re, whose shell is open. That alone would make a measured cohesive energy lower."], "on_the_method": {"uncertainty_of_the_calculation": {"formation energy": "0.03 eV per atom", "cohesive energy": "0.07 eV per atom"}}}, "run_times": {"this_calculation": ["Choice of k-meshes: 1 s on 4 vCPUs (Intel Xeon).", "VASP, r²SCAN ground state (8 atoms, 12×12×12 k-mesh): 90 s on 16 vCPUs (AMD EPYC).", "VASP, RPA@r²SCAN total energy with its ground state (8 atoms, 2×2×2 k-mesh, 400 eV cutoff, all bands, 267 eV response cutoff): 9.1 min on 16 vCPUs (AMD EPYC).", "VASP, EXX@r²SCAN energy with its ground state, 2 runs (8 atoms, 2×2×2 k-mesh): 27 to 42 s each on 16 vCPUs (AMD EPYC).", "VASP, RPA@r²SCAN total energy at reduced cutoffs with its ground state, 2 runs (8 atoms, 320 eV cutoff, bands to 220 eV, 150 eV response cutoff): 2.6 min (2×2×2 k-mesh) and 5.0 min (3×3×3 k-mesh) on 16 vCPUs.", "VASP, RPA@r²SCAN total energy at reduced cutoffs with its ground state (8 atoms, 4×4×4 k-mesh, 320 eV cutoff, bands to 220 eV, 150 eV response cutoff): 12 min on 32 vCPUs (AMD EPYC).", "Together these used 12 vCPU-hours."]}}